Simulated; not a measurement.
{"fragment": "SiI4", "formula": "SiI4", "face": "CoSi₂(111)", "about": "Part of a network of reactions for the thermal atomic layer deposition of CoSi2 on itself. The slab was cut from the crystal at rev-vdW-DF2's lattice (a = 5.349 Å), and is 10.7 Å thick, with its lowest 50% of atoms held and Si outermost. In rev-vdW-DF2 it had the lowest surface energy of 18 endings of 9 low-index faces that aren't polar, each in its smallest cell, at chemical potentials midway between those of the film's equilibria with its two neighbouring solids. In rev-vdW-DF2's tests of this slab with Cl, CO and an adatom, a finer k-mesh than the energies' moved an energy of adsorption by up to 0.02 eV (1.6%), a wider cell (where the site was the same) by 0.01 eV (1.2%), and more held layers by 0.09 eV (7.5%), where the percentages are of those energies' mean size.", "method": "Plane-wave PAW DFT. rev-vdW-DF2 made the structures and vibrations, from starts that learned potentials proposed, and r²SCAN+rVV10, optB88-vdW and RPBE are single points on those structures. optB88-vdW is close kin to rev-vdW-DF2, so their agreement shows little, and RPBE has no dispersion, so it binds large fragments too weakly. A star marks what is adsorbed. Each fragment is alone in its cell on a clean face, where a film that grows is crowded and rough. Energies are electronic, with no zero-point energy unless they say so. The slab is Co36Si72, with its lowest 54 atoms held, in a cell of 1.12 nm² by 30 Å, with a dipole correction. Its k-mesh is 2×2 shifted for structures and 3×3 shifted for energies, which are extrapolated from a Gaussian smearing of 0.2 eV. Each energy had a search for lower electronic states. rev-vdW-DF2's also tested for a magnet, and the other methods have spin only where it found one. Free molecules and solids were relaxed in rev-vdW-DF2 too, in cells and meshes of their own, and each method has one cutoff for them and the slab. Atoms count as bonded within 1.22 times the sum of their covalent radii plus 0.1 Å, and hollows of different stacking aren't told apart. Wavenumbers are with the slab held still, so by the reduced mass the stretch of a bond to one of its atoms is too low, by up to about half where that atom is much the lighter.", "search": "The learned potential PET-MAD relaxed 112 starts, which were made by bringing the free molecule down onto the face, so a form that lies behind a barrier isn't among them. It then tried 96 changes to the lowest. Another learned potential relaxed 144 more starts. DFT relaxed 5 of the proposed structures.", "known_errors": ["Against 9 binding energies of H, O and small molecules on Ru, Rh and Ir, derived from measurements, the mean absolute error was 0.33 eV (29% of the mean size) in rev-vdW-DF2, 0.49 (43%) in r²SCAN+rVV10, 0.33 (29%) in optB88-vdW and 0.29 (25%) in RPBE. In rev-vdW-DF2, all of them were too strong. RPBE's error is mostly that of NH₃ and two alkanes, which it binds too weakly or not at all. In rev-vdW-DF2, 7 differences between them of over 0.2 eV (0.61 on average) were 25% off, and 100% had the right sign. So rev-vdW-DF2 missed our pass mark (0.2 eV and 25%, with differences under 50% off and 85% right in sign). Trends between faces are barely tested. No measured case had a halogen, a precursor or a large ligand, or was on Mo or a compound.", "A random 75 early fragments were searched again, about three times as hard and from another seed. In rev-vdW-DF2 that found a state over 0.1 eV lower (3% of a mean formation energy) in 6 of them, by at most 0.8 eV. The larger ones among them had had about 50 to 65 starts on PET-MAD, where later ones have 112."], "adsorption_energy_eV": {"reaction": "SiI4(g) → SiI4*", "rev-vdW-DF2": -0.73, "r²SCAN+rVV10": -0.72, "optB88-vdW": -0.86, "RPBE": 0.32, "range": "1.18 eV, 179% of their mean size (0.14 eV without RPBE)", "signs": "differ, but only by RPBE's"}, "formation_energy_eV": {"reaction": "4 HI(g) + SiH4(g) → SiI4* + 4 H2(g)", "rev-vdW-DF2": -3.39, "r²SCAN+rVV10": -3.47, "optB88-vdW": -3.6, "RPBE": -2.0, "range": "1.60 eV, 51% of their mean size (0.21 eV without RPBE)", "signs": "agree"}, "desorption": {"about": "Whole, by detailed balance with an ideal gas, assuming that every collision sticks with no barrier, on 15 sites a nm². It may react sooner. The adsorbate's atoms vibrate harmonically on a rigid slab, with imaginary modes and those under 50 cm⁻¹ raised to that, which understates the entropy of what is loosely bound.", "°C": [200, 300, 400], "rev-vdW-DF2_zero_point_change_on_adsorbing_eV": 0.01, "free_energy_of_adsorption_at_10_Pa_eV": {"rev-vdW-DF2": [0.61, 0.88, 1.14], "r²SCAN+rVV10": [0.62, 0.89, 1.15], "optB88-vdW": [0.48, 0.74, 1.0]}, "log10_rate_constant_per_s": {"rev-vdW-DF2": [10.1, 11.2, 12.0], "r²SCAN+rVV10": [10.2, 11.3, 12.0], "optB88-vdW": [8.6, 10.0, 11.0], "range": [1.6, 1.3, 1.0]}, "unbound_at_this_structure_or_too_weakly_bound_for_a_rate_in": ["RPBE"]}, "in_rev-vdW-DF2": {"bonded": "no bond to the slab", "bonds_to_the_slab_Å": "none, and the nearest contact is 3.85 Å", "own_bonds_Å": {"I1–Si2": 2.47, "Si2–I3": 2.47, "Si2–I4": 2.47, "Si2–I5": 2.45}, "bader_charge_e": -0.02, "bader_charges_e": {"I1": -0.39, "Si2": 1.57, "I3": -0.39, "I4": -0.39, "I5": -0.41}, "work_function_eV": {"clean": 5.15, "with_it": 4.96}, "largest_move_of_a_slab_atom_Å": 0.03, "wavenumbers_cm-1": "9 10 17 23 23 26 57 57 83 84 86 150 363 363 390", "structure_Å": "I1 0.00 0.00 3.22; Si2 2.00 1.16 4.08; I3 2.01 3.47 3.22; I4 4.01 0.00 3.22; I5 2.01 1.16 6.53"}, "run_times": ["a search for a fragment's poses with the learned potential PET-MAD (113 atoms): 828 s on 16 vCPUs (AMD EPYC).", "relaxations with a learned potential, and not DFT (113 atoms): 13 s on one shared H100.", "rev-vdW-DF2 relaxation of a slab, 6 runs (108 to 113 atoms): 32 to 209 s each on 16 vCPUs (AMD EPYC).", "rev-vdW-DF2 single point on a slab, with a search for lower electronic states, 3 runs (108 to 113 atoms): 27 to 573 s each on 16 vCPUs (AMD EPYC).", "r²SCAN+rVV10 single point on a slab, with a search for lower electronic states, 2 runs (108 to 113 atoms): 159 to 313 s each on 16 vCPUs (AMD EPYC).", "optB88-vdW single point on a slab, with a search for lower electronic states, 2 runs (108 to 113 atoms): 43 to 79 s each on 16 vCPUs (AMD EPYC).", "RPBE single point on a slab, with a search for lower electronic states, 2 runs (108 to 113 atoms): 38 to 81 s each on 16 vCPUs (AMD EPYC).", "rev-vdW-DF2 force constants of an adsorbate by finite differences in the DFT code (113 atoms): 577 s on 16 vCPUs (AMD EPYC)."]}